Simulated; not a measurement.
{"reaction": "InMe3 + HF → InMe2F + CH4", "what": "Exchange of Me in trimethylindium (TMIn) with HF, in the gas", "ligands": {"Me": "methyl"}, "about": "Each species is calculated as one uncharged molecule in vacuum, in its lowest form found, whatever its form in a real solid, liquid or vapour. Molecules are chosen to fill series, and some have never been made.", "series": ["Exchange of Me in MMe3 with HF, in the gas", "Exchange of X in InMe2X with HF, in the gas", "Exchange of X in InX3 with HF, in the gas", "Exchange of Me in InMe2Z with HF, in the gas", "Exchange of Me in InMe3 with a co-reactant, in the gas"], "method": {"program": "The DFT code, in Gaussian basis sets, with all electrons and scalar relativity (X2C).", "structures": "Shapes, conformers and spins were searched with the learned potential OrbMol-v2. The lowest few of each spin were then relaxed in PBE0-D3(BJ), which also gave the harmonic vibrations. That used x2c-TZVPPall on C and H, and the energies' basis on other atoms.", "energies": "Single points on those structures, each with a search for lower electronic states, in x2c-TZVPPall (quadruple zeta from K on) with added diffuse functions, and with no counterpoise correction. Open shells are unrestricted, and so is a singlet where that lowers it. Each species has the spin that is lowest in ωB97M-V, which is the main method. ωB97M(2) is a double hybrid.", "CCSD(T)": "On restricted Hartree–Fock orbitals, in x2c-TZVPPall, plus MP2's change on going to x2c-QZVPPall with added diffuse functions. Hf to Hg instead have cc-pwCVTZ-PP and cc-pwCVQZ-PP, with core potentials. The valence is correlated, with any shells just under it, and the rest is frozen. It isn't extrapolated to a complete basis.", "thermal_terms": "An ideal gas at 1 bar, of rigid rotors with PBE0-D3(BJ)'s unscaled harmonic vibrations. The entropy of modes under about 100 cm⁻¹ is damped by Grimme's formula. Only one conformer counts, so entropies and free energies of floppy molecules are rough. All the methods share these terms, and the spin–orbit shift.", "charges_and_bond_orders": "Intrinsic charges and spin populations come from the DFT code's own form of intrinsic atomic orbitals, and bond orders are Wiberg–Mayer indices in similar orbitals.", "spin_orbit_coupling": "Its shift is that of self-consistent two-component PBE0, in a triple-zeta basis with spin–orbit core potentials on heavy atoms. A light degenerate radical has its first-order lowering instead, and a free F, Cl or Br atom has its hydride's shift plus that lowering (an atom's from the DFT code's built-in PBE atom)."}, "check_against_measurements": "This reaction counts as unchecked, as the check had too few cases like it. On 30 measured exchange enthalpies (nearly all the mean, per ligand, of replacing all of a centre's halides, methyls or hydrides with HF or water), ωB97M-V is off by a mean of 5 kJ/mol (11%), and passes the marks that were set beforehand.", "check_of_the_search": "Of 139 random reactions that were searched again, with 2.5 times the effort and other random starts, 0 of 263 species and 2 of 32 saddles came out over 4 kJ/mol lower. The largest fall in a barrier was 41 kJ/mol (13%). The reaction enthalpies moved by a mean of 0.1 kJ/mol (0.04%). That leaves out 1 whose repeat hadn't ended.", "products_less_reactants": {"enthalpy_at_298_K_kJ_per_mol": {"ωB97M-V": -115.6, "PBE0-D3(BJ)": -111.9, "r²SCAN-D4": -127.7, "ωB97M(2)": -117.2, "CCSD(T)": -110.1}, "agreement": "The 5 values agree on its sign. They span 18 kJ/mol, or 15% of ωB97M-V's.", "its_parts_kJ_per_mol": {"ωB97M-V electronic energy": -120.4, "spin–orbit shift": 0.3, "PBE0-D3(BJ) zero-point energy": 6.7, "heating to 298 K": -2.2}, "PBE0-D3(BJ)_entropy_at_298_K_J_per_mol_K": -2, "ωB97M-V_Gibbs_energy_at_1_bar_kJ_per_mol": {"298 K": -115, "500 K": -115, "700 K": -114}, "D3(BJ)_dispersion's_part_of_PBE0's_value_kJ_per_mol": 3.4}, "barrier": {"path": "One step, in the reactant's spin, in which one molecule of the co-reactant binds to the centre, and passes a hydrogen to the leaving ligand's donor atom. No other mechanism was searched, and one may be faster. Any complex of the two reactants isn't calculated here. Where a Lewis acid meets a base such as NH3 or H2O, the barrier from their complex can be higher by 100 kJ/mol or more.", "search": "It's the lowest found in 16 tries with the learned potential OrbMol-v2, refined in PBE0-D3(BJ). Only the potential's own saddle, which lies close by, was followed downhill to both sides.", "check_against_measurements": "This kind of step is unchecked, as the check had no such case. A check on 9 measured activation energies (of β-hydride elimination from alkyls of B, Al and Ga, and of the decay of SiH4, Si2H6 and GeH4) missed its marks, as only 5 gave a saddle in PBE0. With ωB97M-V added for such saddles, 9 of the same cases give one, and ωB97M-V is off by a mean of 10 kJ/mol (6.3%), and most on Si2H6, whose saddle lies under its products. Its changes between like molecules are 83% off, and too few are clear for a verdict.", "from_the_separate_reactants_to_the_saddle_without_tunnelling": {"enthalpy_at_298_K_kJ_per_mol": {"ωB97M-V": 1.2, "PBE0-D3(BJ)": -4.1, "r²SCAN-D4": -19.7, "ωB97M(2)": 4.9, "CCSD(T)": 10.3}, "agreement": "The 5 values disagree on its sign. They span 30 kJ/mol.", "its_parts_kJ_per_mol": {"ωB97M-V electronic energy": 6.5, "spin–orbit shift": 0.3, "PBE0-D3(BJ) zero-point energy": -0.4, "heating to 298 K": -5.2}, "PBE0-D3(BJ)_entropy_at_298_K_J_per_mol_K": -135, "ωB97M-V_Gibbs_energy_at_1_bar_kJ_per_mol": {"298 K": 41, "500 K": 70, "700 K": 98}, "D3(BJ)_dispersion's_part_of_PBE0's_value_kJ_per_mol": -5.0}, "saddle_in_PBE0-D3(BJ)": {"imaginary_wavenumber_cm⁻¹": 774, "breaking": [{"bond": "F–H", "length_Å": 1.108, "order": 0.41}, {"bond": "In–C", "length_Å": 2.372, "order": 0.44}], "forming": [{"bond": "C–H", "length_Å": 1.476, "order": 0.35}, {"bond": "In–F", "length_Å": 2.299, "order": 0.23}], "moving_hydrogen's_intrinsic_charge_e": 0.38, "centre's_intrinsic_charge_e": 1.11, "atoms_Å": "In 0.000 0.000 0.000; C -1.999 -0.542 0.527; H -2.025 -0.936 1.544; H -2.396 -1.298 -0.149; H -2.624 0.348 0.480; C 0.724 1.744 1.436; H 0.059 2.454 1.932; H 1.711 2.192 1.314; H 0.858 0.934 2.168; C 1.722 -0.851 -0.936; H 2.445 -1.156 -0.179; H 1.463 -1.718 -1.542; H 2.180 -0.092 -1.569; F -0.204 2.088 -0.939; H 0.204 2.057 0.091"}}, "rates": {"method": "Transition-state theory for this one path, with no tunnelling or recrossing, for a free precursor molecule in 100 Pa of the co-reactant. It's capped where the step or its reverse would outrun the collisions of hard spheres 5 Å across. Where the two bind by over about 90 kJ/mol, most of the precursor can be held as their complex, and reacts more slowly than this. It's the forward rate alone, in the high-pressure limit, so a small molecule at a reactor's pressure can be far slower, and a surface far faster. The rates aren't checked against measurements, and an error of 10 kJ/mol changes one 8-fold at 300 °C. The methods share their entropies, whose error can be tenfold too, and isn't in the spread.", "200 °C": {"log10_of_the_rate_per_s": {"ωB97M-V": 2.7, "PBE0-D3(BJ)": 3.3, "r²SCAN-D4": 5.0, "ωB97M(2)": 2.3, "CCSD(T)": 1.7}, "spread_across_methods_in_powers_of_ten": 3.3, "in_ωB97M-V": {"set_by": "the saddle", "ΔH_kJ_per_mol": 0, "log10_of_the_prefactor_of_exp(−ΔH/RT)_per_s": 2.7}}, "300 °C": {"log10_of_the_rate_per_s": {"ωB97M-V": 2.8, "PBE0-D3(BJ)": 3.3, "r²SCAN-D4": 4.7, "ωB97M(2)": 2.4, "CCSD(T)": 1.9}, "spread_across_methods_in_powers_of_ten": 2.7, "in_ωB97M-V": {"set_by": "the saddle", "ΔH_kJ_per_mol": 0, "log10_of_the_prefactor_of_exp(−ΔH/RT)_per_s": 2.8}}, "400 °C": {"log10_of_the_rate_per_s": {"ωB97M-V": 2.8, "PBE0-D3(BJ)": 3.2, "r²SCAN-D4": 4.4, "ωB97M(2)": 2.5, "CCSD(T)": 2.1}, "spread_across_methods_in_powers_of_ten": 2.3, "in_ωB97M-V": {"set_by": "the saddle", "ΔH_kJ_per_mol": 0, "log10_of_the_prefactor_of_exp(−ΔH/RT)_per_s": 2.8}}}, "species": [{"species": "InMe3", "name": "trimethylindium (TMIn)", "formula": "C3H9In", "spin": "singlet", "starts_relaxed": {"by the learned potential": 16, "by DFT, until clearly higher": 1}, "in_PBE0-D3(BJ)": {"bonds_to_the_centre": [{"ligand": "Me", "count": 3, "distances_Å": {"In–C": 2.163}, "bond_order": 0.84, "relaxed_force_constant_N_per_m": 185, "ligand's_intrinsic_charge_e": -0.34}], "angles_degrees": {"C–In–C": [119, 120, 121]}, "centre's_charge_e": {"intrinsic": 1.01, "Bader": 1.24}, "dipole_moment_D": 0.01, "highest_filled_level_eV": -7.01, "orbital_gap_eV": 6.14, "zero_point_energy_kJ_per_mol": 276.3, "entropy_at_298_K_J_per_mol_K": 379, "strongest_harmonic_infrared_bands_[cm⁻¹,km/mol]": [[504, 98], [710, 58], [732, 129], [3048, 50], [3151, 37]], "atoms_Å": "In 0.000 0.000 0.000; C -2.082 -0.588 -0.001; H -2.201 -1.500 0.588; H -2.418 -0.807 -1.016; H -2.722 0.183 0.427; C 0.680 1.683 1.179; H -0.148 2.204 1.658; H 1.224 2.389 0.549; H 1.369 1.337 1.953; C 1.444 -1.121 -1.160; H 2.089 -1.691 -0.488; H 0.962 -1.818 -1.846; H 2.083 -0.446 -1.732"}}, {"species": "HF", "name": "hydrogen fluoride", "formula": "HF", "smiles": "F", "spin": "singlet"}, {"species": "InMe2F", "name": "fluorodimethylindium", "formula": "C2H6FIn", "spin": "singlet", "starts_relaxed": {"by the learned potential": 16, "by DFT, until clearly higher": 1}, "in_PBE0-D3(BJ)": {"bonds_to_the_centre": [{"ligand": "Me", "count": 2, "distances_Å": {"In–C": 2.132}, "bond_order": 0.86, "relaxed_force_constant_N_per_m": 201, "ligand's_intrinsic_charge_e": -0.29}, {"ligand": "F", "count": 1, "distances_Å": {"In–F": 1.982}, "bond_order": 0.59, "relaxed_force_constant_N_per_m": 281, "ligand's_intrinsic_charge_e": -0.65}], "angles_degrees": {"C–In–C": [145], "C–In–F": [108]}, "centre's_charge_e": {"intrinsic": 1.22, "Bader": 1.43}, "dipole_moment_D": 3.74, "highest_filled_level_eV": -7.77, "orbital_gap_eV": 6.73, "zero_point_energy_kJ_per_mol": 190.4, "entropy_at_298_K_J_per_mol_K": 365, "strongest_harmonic_infrared_bands_[cm⁻¹,km/mol]": [[138, 19], [546, 137], [734, 49], [754, 51], [3064, 16]], "atoms_Å": "In 0.000 0.000 0.000; C 0.707 -2.006 0.143; H 1.796 -1.992 0.094; H 0.393 -2.492 1.064; H 0.333 -2.566 -0.715; C -0.993 1.572 1.041; H -0.437 2.497 0.887; H -1.082 1.368 2.106; H -1.989 1.697 0.615; F 0.437 0.664 -1.816"}}, {"species": "CH4", "name": "methane", "formula": "CH4", "smiles": "C", "spin": "singlet"}], "run_times": ["search over shapes, conformers and spins, with the learned potential OrbMol-v2, 4 runs (2 to 13 atoms): 10 to 80 s each on 4 vCPUs (AMD EPYC).", "PBE0-D3(BJ) relaxations and vibrations, in the DFT code, 4 runs (2 to 13 atoms): 4 to 58 s each on 4 vCPUs (AMD EPYC).", "single points in four functionals, with PBE0's charges and bond orders, in the DFT code, 4 runs (2 to 13 atoms): 9 to 92 s each on 4 vCPUs (AMD EPYC).", "PBE0 single points without and with spin–orbit coupling, in the DFT code, 5 runs (2 to 15 atoms): 3 to 7 s each on 4 vCPUs (AMD EPYC).", "CCSD(T) in a triple-zeta basis, and MP2 in a quadruple-zeta one, in the DFT code, 3 runs (10 to 15 atoms): 14 to 48 s each on 16 vCPUs (AMD EPYC).", "CCSD(T) in a triple-zeta basis, and MP2 in a quadruple-zeta one, in the DFT code, 2 runs (2 to 5 atoms): 3 to 5 s each on 4 vCPUs (AMD EPYC).", "search for the saddle point, with the learned potential OrbMol-v2 (15 atoms): 127 s on 4 vCPUs (Intel Xeon).", "PBE0-D3(BJ) saddle search and vibrations, in the DFT code (15 atoms): 43 s on 8 vCPUs (AMD EPYC).", "single points in four functionals, with PBE0's charges and bond orders, in the DFT code (15 atoms): 43 s on 8 vCPUs (AMD EPYC)."]}